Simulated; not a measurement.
{"formula": "C8H16N2NiS2", "space_group": "C2/c", "property": "refractive index and optical absorption", "method": {"name": "r²SCAN+rVV10 by independent particles, moved to HSE06's gap, without excitons, local fields, phonons or spin–orbit coupling", "program": "dft", "known_error": "In our tests on three crystals of molecules or rare-gas atoms the refractive index was 6 to 9% too high, partly because their relaxed cells are denser than the measured ones."}, "notes": ["The onsets rest on HSE06's gap, which is too narrow in such crystals, and leave out excitons, which lower a real edge and so take back much of that error, or reverse it. In our two tests, that gap lay 0.3 and 0.4 eV above the measured edge of absorption.", "Coordinates of k are in the reciprocal axes of the conventional cell."], "caution": "The crystal's structure or ground state is in some doubt; see the notes after the results.", "structure": {"cell": {"a": 15.317, "b": 7.186, "c": 9.567, "beta": 111.12}, "sites": [["N", "8f", 0.0812, 0.2017, 0.2674], ["H", "8f", 0.046, 0.2462, 0.0356], ["H", "8f", 0.0602, 0.4535, 0.1445], ["H", "8f", 0.1023, 0.4447, 0.401], ["H", "8f", 0.1102, 0.2304, 0.4997], ["H", "8f", 0.1814, 0.1298, 0.1768], ["H", "8f", 0.2128, -0.0024, 0.9961], ["H", "8f", 0.2254, 0.271, 0.3391], ["H", "8f", 0.2264, 0.4263, 0.1174], ["Ni", "4e", 0, 0.992, 0.25], ["C", "8f", 0.0325, 0.3109, 0.1292], ["C", "8f", 0.0724, 0.305, 0.3962], ["C", "8f", 0.179, 0.1538, 0.288], ["C", "8f", 0.206, 0.0223, 0.8798], ["S", "8f", 0.1152, 0.1982, 0.7959]], "relaxed_in": "r²SCAN+rVV10", "starting_structure": "a measured one from the Crystallography Open Database"}, "values": {"refractive_index_at_long_wavelengths": 1.8, "electronic_permittivity": 3.23, "refractive_index_at_589_nm": 1.83, "refractive_index_at_589_nm_by_polarisation": {"at 3° from c": 1.74, "along b": 1.86, "nearly perpendicular to the bc plane": 1.88}, "birefringence_at_long_wavelengths": 0.128, "birefringence_at_589_nm": 0.143, "abbe_number": 34, "onset_of_direct_absorption_at_1_per_μm_eV": 3.71, "onset_above_band_gap_eV": 0.06, "onset_of_direct_absorption_at_10_per_μm_eV": 4.9, "direct_absorption_at_589_nm_per_μm": 0, "efficiency_of_an_ideal_solar_cell_0.5_μm_thick_by_direct_absorption_percent": 0.4}, "ground_state": {"method": "r²SCAN+rVV10", "program": "dft", "energy_above_hull_meV_per_atom": 149, "magnetic_order": "none"}, "notes_on_the_results": {"notes": ["Every transition is moved up by 1.74 eV, which makes the least direct gap 3.66 eV, as in HSE06. That is also its band gap.", "The transition across r²SCAN+rVV10's least direct gap, at the zone-boundary point k = (1, 0, 0), is weak: its Kane energy 2|p|²/m is 0.01 eV, as a mean over polarisations. The first transition at that point whose mean Kane energy is 1 eV or more lies 2.00 eV higher.", "Some polarisation reaches 1 per μm at 3.71 eV, and each has done so by 3.99 eV. But they don't all reach it at once until 5.54 eV.", "Up to 11 eV, the mean ε₂, smoothed by 0.1 eV, has peaks of 0.95 at 5.0 eV, 3.9 at 6.3 eV, 2.0 at 8.5 eV and 2.9 at 9.5 eV.", "The remaining notes are on the crystal's structure and ground state.", "In our tests on crystals of molecules, so narrow a gap in r²SCAN+rVV10 was typically 40 to 50% narrower than HSE06's."]}, "run_times": {"this_property": ["HSE06 single point with band energies (58 atoms, 30 k-points, bands at 5 k-points): 50 s on 32 vCPUs (Intel Xeon).", "r²SCAN+rVV10 single point with independent-particle optics (58 atoms, 36 k-points, 226 bands, k·p interpolation between the k-points): 21 s on 16 vCPUs (AMD EPYC).", "r²SCAN+rVV10 single point with independent-particle optics (58 atoms, 36 k-points, 1 k-point for the optics, 83 empty bands): 40 s on 16 vCPUs (Intel Xeon).", "Together these used 43 vCPU-minutes."]}}